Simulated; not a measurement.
{"formula": "Cs3CeY3Se8", "space_group": "R-3m", "property": "Bader charges", "method": {"name": "r²SCAN+rVV10, with Bader's analysis of the density", "program": "our DFT code", "known_error": "In our tests on over 100 crystals, our DFT code's and VASP's mean charges of an element differed by 0.01 e in the median, and by about 0.3 e at most, in perchlorates, where our DFT code's match a calculation with all the electrons."}, "notes": ["Sites are numbered by element in the order of the structure's list, and are given only where an element's atoms differ by 0.05 e or more.", "A Bader charge is not an oxidation state: in a salt it's usually smaller, and in an alloy it also counts how the atoms share the space.", "Our own script averages the atoms' charges, and gives any maximum of the density on a bond between two like atoms of a non-metal or metalloid to those atoms.", "The remaining notes are on the crystal's structure and ground state.", "r²SCAN leaves the 4f electron of trivalent Ce at the Fermi level, which can make an insulator a metal. A partly filled 4f shell has several states in r²SCAN, and a calculation can end in one that is up to 0.1 eV per atom above the lowest."], "caution": "The crystal's structure or ground state is in some doubt; see the notes after the results.", "values": {"mean_charges_e": {"Cs": 0.79, "Ce": 1.86, "Y": 1.97, "Se": -1.27}, "charges_of_unlike_sites_e": {"Se1": -1.37, "Se2": -1.24}, "mean_basin_volumes_Å3": {"Cs": 37.9, "Ce": 19.5, "Y": 15.3, "Se": 38.8}}, "structure": {"cell": {"a": 8.359, "c": 25.284}, "sites": [["Cs", "9d", 0.5, 0, 0.5], ["Ce", "3a", 0, 0, 0], ["Y", "9e", 0.5, 0, 0], ["Se", "6c", 0, 0, 0.2716], ["Se", "18h", 0.1663, 0.8337, 0.0616]], "relaxed_in": "r²SCAN+rVV10", "starting_structure": "a calculated one from the Alexandria database"}, "ground_state": {"method": "r²SCAN+rVV10", "program": "our DFT code", "energy_above_hull_meV_per_atom": 16, "magnetic_order": "none"}, "notes_on_the_results": {"notes": ["The basins leave out 4% of the cell, where the density is under 0.001 electrons per bohr³.", "The remaining notes are on the crystal's structure and ground state.", "At its size, the gap in r²SCAN+rVV10 is typically 20 to 40% too narrow, by our tests, and can be under half the real one.", "Its Ce comes out tetravalent, with no moment, which is doubtful in a compound without N, O, F or Cl: in our tests Ce was trivalent in all 30 such compounds that had a gap and a measured structure, though most of their formulas ask for that. So the real crystal, if it exists, may have moments on Ce, and then a narrower gap or none, whatever the method's usual error."]}, "run_times": {"this_property": ["Our DFT code, r²SCAN+rVV10 single point with Bader charges (15 atoms, 108 k-points): 11 s on 16 vCPUs (AMD EPYC)."]}}